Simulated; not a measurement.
{"formula": "Yb2PtGe6", "space_group": "Amm2", "property": "relaxed structure and formation energy", "method": {"name": "r²SCAN", "program": "dft", "known_error": "On alloys and other crystals with few anions or none in our tests, it missed measured formation enthalpies by 0.05 eV per atom and volumes by 1.5% on average."}, "notes": ["A learned potential took the relaxation's first steps, and DFT finished it. No distortion of lower symmetry was looked for, except any that an order of spins or orbitals brings, so the crystal may be unstable against one.", "The values with spin–orbit coupling rest on a further run, with no atom moved. All the others leave it out.", "The hull is built from a list of measured and predicted phases of these elements, in the same method. Most of those were relaxed by a learned potential and then loosely by DFT, which in a few left the potential's cell as it was.", "In our tests the cohesive energies of 22 transition metals missed by 0.4 eV per atom on average, and a compound carries its elements' errors in proportion.", "The states at the Fermi level are averaged over about 0.1 eV.", "A label such as Yb1 counts that element's sites, in the structure's order.", "The formation energy is relative to fcc Yb, fcc Pt and diamond Ge.", "Our list of phases has no other structure of this formula, so none was compared.", "r²SCAN binds trivalent Yb too weakly, by about 0.6 eV for each Yb atom beyond its usual error, and divalent YbCl₂ by 0.4, in our tests against measurement. It also puts Yb's filled 4f levels too high, which narrows the gap of a compound of divalent Yb or closes it."], "caution": "Some of these results are doubtful; see the notes after them.", "structure": {"cell": {"a": 4.13, "b": 3.98, "c": 22.077}, "sites": [["Yb", "2a", 0, 0, 0], ["Yb", "2a", 0, 0, 0.3374], ["Pt", "2b", 0.5, 0, 0.5576], ["Ge", "2a", 0, 0, 0.622], ["Ge", "2a", 0, 0, 0.734], ["Ge", "2b", 0.5, 0, 0.1251], ["Ge", "2b", 0.5, 0, 0.2371], ["Ge", "2b", 0.5, 0, 0.4473], ["Ge", "2b", 0.5, 0, 0.8795]], "relaxed_in": "r²SCAN", "before_relaxation": {"source": "a calculated one from the Materials Project", "space_group": "Amm2", "cell": {"a": 4.285, "b": 3.908, "c": 22.472}, "sites": [["Yb", "2a", 0, 0, 0], ["Yb", "2a", 0, 0, 0.3331], ["Pt", "2b", 0.5, 0, 0.5532], ["Ge", "2a", 0, 0, 0.6164], ["Ge", "2a", 0, 0, 0.7269], ["Ge", "2b", 0.5, 0, 0.1234], ["Ge", "2b", 0.5, 0, 0.2338], ["Ge", "2b", 0.5, 0, 0.4448], ["Ge", "2b", 0.5, 0, 0.8778]]}}, "values": {"formation_energy_eV_per_atom": -0.473, "energy_above_hull_meV_per_atom": 112, "cohesive_energy_eV_per_atom": 4.14, "band_gap_eV": 0.0, "states_at_fermi_level_per_eV_per_atom": 0.62, "unenhanced_sommerfeld_coefficient_mJ_per_K2_per_mol_of_atoms": 1.45, "density_g_per_cm3": 8.94, "volume_Å3_per_atom": 20.16, "magnetic_order": "none", "formation_energy_with_spin_orbit_eV_per_atom": -0.478, "band_gap_with_spin_orbit_eV": 0.0, "states_at_fermi_level_with_spin_orbit_per_eV_per_atom": 1.25, "dimensions_of_bonding": 3, "is_polar": true, "nearest_neighbours_Å": {"Pt–Ge": 2.44, "Ge–Ge": 2.47, "Yb–Ge": 3.01}, "neighbours": {"Yb1": "10 Ge at 3.09 to 3.45 Å and 4 Pt at 3.14 Å", "Yb2": "10 Ge (4 at 3.01, 4 at 3.03 and 2 at 3.19 Å)", "Pt": "5 Ge (1 at 2.44, 2 at 2.49 and 2 at 2.51 Å) and 4 Yb at 3.14 Å", "Ge1 and Ge3": "5 Ge (1 at 2.47 and 4 at 2.87 Å), 2 Pt at 2.49 to 2.51 Å and 2 Yb at 3.35 to 3.45 Å", "Ge2 and Ge4": "5 Ge (1 at 2.47 and 4 at 2.87 Å) and 2 Yb at 3.03 Å", "Ge5": "1 Pt at 2.44 Å, 2 Ge at 2.49 Å and 6 Yb (4 at 3.09 and 2 at 3.19 Å)", "Ge6": "2 Ge at 2.49 Å (106° apart) and 6 Yb (4 at 3.01 and 2 at 3.37 Å)"}, "shortest_distances_of_other_pairs_Å": {"Yb–Yb": 3.98, "Pt–Pt": 3.98}, "lowest_mixture_of_other_formulas": [{"formula": "Yb2PtGe3", "space_group": "P6/mmm", "share_of_atoms": 0.667, "formation_energy_eV_per_atom": -0.877, "structure_is_by_analogy": true}, {"formula": "Ge", "share_of_atoms": 0.333}], "energy_above_that_mixture_meV_per_atom": 112}, "notes_on_the_results": {"notes": ["The relaxed crystal is itself among the listed phases, one from the Materials Project, and the Materials Project or the COD lists a sample in its space group.", "No lower state came from starting with parallel or opposed spins.", "Spin–orbit coupling's change in the states at the Fermi level is so large that it may come from a sharp peak in the density of states, and is then unreliable."]}, "run_times": {"relaxation_and_ground_state": ["r²SCAN single point, 11 runs (9 atoms): from 42 s (243 k-points, light settings) to 7.5 min (243 k-points, spin-polarised, light settings) on 4 vCPUs (AMD EPYC), summing to 29 min.", "r²SCAN single point, 4 runs (18 atoms, spin-polarised, light settings): from 81 s (135 k-points) to 1.7 min (100 k-points) on 16 vCPUs (AMD EPYC), summing to 6.4 min.", "r²SCAN relaxation, 2 runs (9 atoms): 87 s (560 k-points, 3 steps) and 1.8 min (243 k-points, 7 steps) on 16 vCPUs (AMD EPYC).", "r²SCAN single point with band energies (9 atoms, 240 k-points, bands at 254 k-points): 41 s on 16 vCPUs (AMD EPYC).", "r²SCAN single point with density of states (9 atoms, 100 k-points, 800-point k-mesh for the density of states): 53 s on 4 vCPUs (AMD EPYC).", "r²SCAN+SOC single point with density of states (9 atoms, 100 k-points, 800-point k-mesh for the density of states): 2.9 min on 16 vCPUs (AMD EPYC).", "Together these used 5.5 vCPU-hours."]}}